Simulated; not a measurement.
{"formula": "InAsO4", "space_group": "Cmcm", "property": "band gap under pressure", "method": {"name": "r²SCAN, from cells of slightly less and more volume with the shape and atoms relaxed, at 0 K", "program": "dft", "known_error": "In our tests of r²SCAN on nine mostly stiff crystals without moments, the gap's dE/d ln V was on average 1.0 eV from the measured one and its dE/dP 7 meV per GPa, though a soft crystal's error per GPa can be many times that."}, "notes": ["The remaining notes are on the crystal's structure and ground state.", "The gap of an oxide of Zn, Cd, In or tetravalent Sn in r²SCAN is often half the real one."], "structure": {"cell": {"a": 5.587, "b": 8.2, "c": 6.863}, "sites": [["In", "4a", 0, 0, 0], ["As", "4c", 0, 0.3547, 0.25], ["O", "8f", 0, 0.2525, 0.0405], ["O", "8g", 0.2495, 0.9763, 0.25]], "relaxed_in": "r²SCAN", "starting_structure": "a calculated one, made by putting other elements into a structure from the Materials Project or the Crystallography Open Database and relaxing it with the learned potential PET-OMat"}, "values": {"gap_slope_with_pressure_meV_per_GPa": 49.7, "gap_slope_with_log_volume_eV": -3.74, "least_direct_gap_slope_with_log_volume_eV": -3.42, "hydrostatic_bulk_modulus_GPa": 75.2}, "ground_state": {"method": "r²SCAN", "program": "dft", "energy_above_hull_meV_per_atom": 0, "band_gap_eV": 2.32, "magnetic_order": "none"}, "notes_on_the_results": {"notes": ["With 2% less and more volume (steps of 0.02 in ln V), and the shape and atoms relaxed, the pressure changes by +1.53 and −1.48 GPa, which is a bulk modulus of 75.2 GPa. Each 1% of volume changes a by 0.06%, b by 0.68% and c by 0.26%.", "The r²SCAN gap changes by +77 meV when squeezed and by −73 meV when stretched, so dE/d ln V is −3.74 eV and dE/dP is 49.7 meV per GPa.", "The least direct gap changes by +70 meV when squeezed and by −67 meV when stretched, so its dE/d ln V is −3.42 eV and its dE/dP is 45.5 meV per GPa."]}, "run_times": {"this_property": ["r²SCAN relaxation in a fixed cell, 8 runs (12 atoms, 240 k-points): from 8 s (2 steps) to 12 s (5 steps) on 16 vCPUs (AMD EPYC), summing to 81 s.", "r²SCAN single point with band energies, 3 runs (12 atoms, 60 k-points, bands at 54 k-points): 12 to 15 s each on 4 vCPUs (AMD EPYC), summing to 40 s.", "Together these used 24 vCPU-minutes."]}}